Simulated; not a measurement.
{"formula": "Hg", "space_group": "Im-3m", "property": "Bader charges", "method": {"name": "r²SCAN, with Bader's analysis of the density", "program": "our DFT code", "known_error": "In our tests on over 100 crystals, our DFT code's and VASP's mean charges of an element differed by 0.01 e in the median, and by about 0.3 e at most, in perchlorates, where our DFT code's match a calculation with all the electrons."}, "notes": ["A Bader charge is not an oxidation state: in a salt it's usually smaller, and in an alloy it also counts how the atoms share the space.", "Our own script averages the atoms' charges, and gives any maximum of the density on a bond between two like atoms of a non-metal or metalloid to those atoms.", "Electrons between the atoms, as in an electride, count as an atom's unless the density has a maximum there.", "The values leave out spin–orbit coupling."], "structure": {"cell": {"a": 3.78}, "sites": [["Hg", "2a", 0, 0, 0]], "relaxed_in": "r²SCAN", "starting_structure": "a calculated one from the Materials Project"}, "values": {"mean_charges_e": {"Hg": 0.0}, "mean_basin_volumes_Å3": {"Hg": 27.0}}, "ground_state": {"method": "r²SCAN", "program": "our DFT code", "energy_above_hull_meV_per_atom": 0, "magnetic_order": "none"}, "notes_on_the_results": {"notes": ["The remaining notes are on the crystal's structure and ground state.", "The crystal's relaxation began in space group P-1 with 3 atoms in the primitive cell, and ended within 0.03 Å of the higher symmetry of space group Im-3m."]}, "run_times": {"this_property": ["Our DFT code, r²SCAN single point with Bader charges (1 atom, 20×20×20 k-mesh): 3 s on 4 vCPUs (AMD EPYC)."]}}